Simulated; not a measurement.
{"property": "formation energy and charge levels of a defect in a 2D semiconductor or insulator", "host": "monolayer MoS₂ (2H) under 4% biaxial tension", "formula": "MoS2", "defect": "Au on a site of S", "symbol": "Au_S", "series": ["Atoms on a site of S, in monolayer MoS₂ under 4% biaxial tension, with what is put in changing", "Au_S in monolayer MoS₂, with the biaxial strain changing"], "method": "Plane-wave PAW DFT in our DFT code, on a free-standing monolayer that repeats only in its plane, with no symmetry and no vibrations. r²SCAN+rVV10 made 62 rough relaxations in a cell of 48 sites at one k-point, from different sites, remade bonds, random moves and net spins, and from the lowest neutral shapes among 120 relaxations in a learned potential. The search had no starts from the learned potential PET-MAD. In 3,051 other cases its starts gave a neutral form over 0.1 eV (4% of a typical gap) below the other first starts' in 1.0%, and such a form of another defect in 2.4%. That test covered only neutral states. r²SCAN+rVV10 relaxed the lowest few at each charge in the main cell of 108 sites at Γ, and HSE06, which has no dispersion here, relaxed the lowest few of those, and each charge's shape at the next. r²SCAN+rVV10 also tried HSE06's lowest. rev-vdW-DF2 relaxed only r²SCAN+rVV10's lowest, or failing that HSE06's. Each of these three functionals has its own lattice, which is strained and held. Forces were brought under 0.025 eV/Å. The charges from −2 to +2 were tried. The screened hybrid is a single point on HSE06's structure. It is r²SCAN with a share of exact exchange that follows the sheet's calculated screening, from 5% at short range to 100% at long range. Spin–orbit coupling is only in the values that name it, which are single points with any moment along the normal. Each listed charge's lowest state in the main cell was tested by our DFT code's search for lower electronic states. A charged cell is corrected to a lone defect by our own form of the dielectric-slab correction (after Komsa and others, Phys. Rev. X 4, 031044), with r²SCAN+rVV10's static polarisabilities and the far atoms' potentials.", "lab_check_and_known_error": "This kind missed its lab check for levels, sites and ionisation energies, and passed it for the type of doping. The levels were measured by tunnelling in Mo and W dichalcogenides on substrates, while these sheets are free, and are themselves uncertain by 0.1 to 0.35 eV. With spin–orbit shifts added, HSE06's one-electron levels missed 21 measured depths by 0.30 eV on average (14% of the gap, against a mark of 10%), mostly by being shallower, and ordered 87% of clearly different pairs rightly. Its charge transition levels missed 12 by 0.29 eV (15%), the screened hybrid's by 0.27 (14%), and both ordered only 55% rightly. HSE06 had the measured type of doping in 24 of 26 cases, and the site, shape or spin in 10 of 14, some of them measured on thicker crystals, and two hosts' ionisation energies missed by 3% on average. Before doubtful measurements were set aside those were 25 of 29, 10 of 15 and, for three hosts, 6%. No formation energy was checked against a measurement. In r²SCAN+rVV10, and mostly in Mo and W dichalcogenides, a cell about twice as large moved formation energies and levels by 0.02 eV on average (under 1% of the mean energy or gap), though a shallow carrier's can move by 0.2. In that functional VASP repeated 49 formation energies to 0.02 eV on average (0.7% of their mean size), and 99 levels to under 0.01 eV (0.3% of the gap). In 59 cases from across this kind, a search with three times the starts found an HSE06 state that was over 0.1 eV lower (4% of a typical gap) at 10 of 195 charges, by up to 0.85 eV, though at none in a Mo or W dichalcogenide.", "definitions": "A defect counts as named while its guests stay near their sites and no other atom leaves its own by most of a bond. Other defects of the same atoms, such as swaps, weren't searched in full. Charge transition levels are thermodynamic, between the lowest shapes and spins found at each charge, and include the weakly screened energy of charging a sheet in vacuum. Of the band gaps, only the screened hybrid's and G₀W₀'s have that energy too, so a level just beyond another method's edge (a negative depth) can be inside a free sheet's gap. The screened hybrid's depths can be a few tenths of an eV too large, as its gap is mostly wider than G₀W₀'s and lacks spin–orbit coupling. A substrate or a dielectric would narrow the gap, and make donors and acceptors shallower. A carrier spreads over the cell if its mean weight on the outer half of the atoms is over 60% of that on all. A charge that is only such a carrier isn't counted, and a method that doesn't hold a charge has no value for its levels. A defect that is positive at mid-gap acts as a donor, and one that is negative as an acceptor, while a neutral one may still be a deep trap. There two charges are given where a level lies within 0.1 eV, and a neutral defect's spread carrier counts as given up. The screening length is 2π times the in-plane polarisability. One-electron levels are Kohn–Sham eigenvalues above that method's valence band, aligned by the far atoms with no charge correction. They're among the ten bands on either side of the last filled one, less those that spread over the cell. Without spin or spin–orbit coupling each holds two electrons. HSE06's solid reservoirs have r²SCAN+rVV10's cells, which are scaled to its own minimum unless they hold layers, chains or molecules. In a limit that is rich in one of the host's elements, the monolayer sets the other's, and no further compound is considered. A method in which the monolayer is unstable against its elements has no such limits. Heights count from the bent sheet, and nearest atoms are in Å from the defect's middle, with z along the normal. Moments are Hirshfeld's. A small v is a vacancy.", "notes": ["At the charge +2, r²SCAN+rVV10 didn't hold a further hole at the defect.", "At the charge -2, HSE06 didn't hold a further electron at the defect.", "In HSE06 the charge -1 is stable over less than 0.15 eV, which is within the method's error."], "host_values": {"lattice_constants_Å": {"HSE06": [3.276], "r²SCAN+rVV10": [3.299], "rev-vdW-DF2": [3.297]}, "bonds_in_HSE06_Å": {"Mo–S": [2.42]}, "band_gap_eV": {"HSE06": 1.29, "screened hybrid": 1.76, "r²SCAN+rVV10": 0.88, "rev-vdW-DF2": 0.9, "r²SCAN+rVV10 with spin–orbit coupling": 0.88}, "valence_band_from_the_vacuum_eV": {"HSE06": -6.16, "screened hybrid": -6.36, "r²SCAN+rVV10": -5.9, "rev-vdW-DF2": -5.94, "r²SCAN+rVV10 with spin–orbit coupling": -5.9}, "static_screening_length_in_r²SCAN+rVV10_Å": 46.4, "formation_energy_eV_per_formula_unit": {"HSE06": -2.77, "r²SCAN+rVV10": -2.63, "rev-vdW-DF2": -2.54}}, "formation_energy_when_neutral_eV": {"from fcc Au and α-S": {"HSE06": 3.24, "r²SCAN+rVV10": 3.42, "rev-vdW-DF2": 3.23}, "on the two limits": "They are lower bounds, since a guest's own compounds with the host's elements may form first, which can raise them by several eV.", "Mo-rich, with Au from fcc Au": {"HSE06": 1.85, "r²SCAN+rVV10": 2.11, "rev-vdW-DF2": 1.96}, "S-rich, with Au from fcc Au": {"HSE06": 3.24, "r²SCAN+rVV10": 3.42, "rev-vdW-DF2": 3.23}}, "charge_with_the_Fermi_level_at_mid_gap": {"HSE06": "0", "screened hybrid": "0", "r²SCAN+rVV10": "0", "rev-vdW-DF2": "0"}, "charges_stable_within_the_gap": {"HSE06": [1, 0, -1], "screened hybrid": [1, 0, -1]}, "charge_transition_levels": [{"transition": "(+1/0)", "from_the_vacuum_eV": {"HSE06": -5.79, "screened hybrid": -5.74, "r²SCAN+rVV10": -5.76, "rev-vdW-DF2": -5.73, "r²SCAN+rVV10 with spin–orbit coupling": -5.77}, "above_the_valence_band_eV": {"HSE06": 0.37, "screened hybrid": 0.62, "r²SCAN+rVV10": 0.14, "rev-vdW-DF2": 0.21, "r²SCAN+rVV10 with spin–orbit coupling": 0.13}, "below_the_conduction_band_eV": {"HSE06": 0.92, "screened hybrid": 1.14, "r²SCAN+rVV10": 0.74, "rev-vdW-DF2": 0.69, "r²SCAN+rVV10 with spin–orbit coupling": 0.75}}, {"transition": "(0/-1)", "from_the_vacuum_eV": {"HSE06": -5.0, "screened hybrid": -4.94, "r²SCAN+rVV10": -4.98, "rev-vdW-DF2": -4.92, "r²SCAN+rVV10 with spin–orbit coupling": -4.98}, "above_the_valence_band_eV": {"HSE06": 1.15, "screened hybrid": 1.42, "r²SCAN+rVV10": 0.93, "rev-vdW-DF2": 1.02, "r²SCAN+rVV10 with spin–orbit coupling": 0.92}, "below_the_conduction_band_eV": {"HSE06": 0.13, "screened hybrid": 0.33, "r²SCAN+rVV10": -0.05, "rev-vdW-DF2": -0.12, "r²SCAN+rVV10 with spin–orbit coupling": -0.05}}], "agreement_of_the_methods": "HSE06, r²SCAN+rVV10 and rev-vdW-DF2 agree on the sign of the formation energy from the elements, and span 0.19 eV, or 6% of the largest. HSE06, screened hybrid, r²SCAN+rVV10 and rev-vdW-DF2 agree on its charge at mid-gap. From the vacuum, the 4 functionals' (+1/0) levels span 0.06 eV, or 5% of HSE06's gap. From the vacuum, the 4 functionals' (0/-1) levels span 0.08 eV, or 6% of HSE06's gap.", "states": [{"charge": 1, "method": "HSE06", "net_spin_μB": 0, "structure": "One Au lies 0.45 Å outwards from a site of S, with 3 Mo at 2.75 Å.", "Bader_charges_e": ["Au -0.18"], "one_electron_levels_in_the_gap_eV": {"HSE06": ["1.03 (×2): empty, 68% on Mo, 23% on S, 9% on Au"], "r²SCAN+rVV10 with spin–orbit coupling": ["0.49 (×2): empty", "0.57 (×2): empty"]}, "charge_correction_eV": 0.76, "nearest_atoms": ["Au 0.00 0.00 1.97", "Mo 0.00 -1.94 0.02", "Mo -1.68 0.97 0.02", "Mo 1.68 0.97 0.02", "S 0.00 0.00 -1.41", "S -1.64 2.84 1.52", "S 1.64 -2.84 1.52", "S 3.28 0.00 1.52", "S 1.64 2.84 1.52", "S -3.28 0.00 1.52", "S -1.64 -2.84 1.52"]}, {"charge": 0, "method": "HSE06", "net_spin_μB": 1, "structure": "One Au lies 0.40 Å outwards from a site of S, with 3 Mo at 2.72 and 2.75 (×2) Å.", "largest_moments_μB": ["Mo 0.54", "Mo 0.51", "Mo -0.15", "Au 0.08", "Mo -0.06"], "Bader_charges_e": ["Au -0.22"], "one_electron_levels_in_the_gap_eV": {"HSE06": ["0.34: up, filled, 65% on Mo, 25% on S, 10% on Au", "1.12: up, empty, 71% on Mo, 21% on S, 8% on Au"], "r²SCAN+rVV10 with spin–orbit coupling": ["0.39: filled", "0.66: empty", "0.76: empty"]}, "nearest_atoms": ["Au 0.00 0.00 1.91", "Mo 0.00 -1.95 0.02", "Mo 1.73 0.93 -0.02", "Mo -1.74 0.93 -0.02", "S 0.00 -0.01 -1.42", "S -1.64 -2.86 1.52", "S 1.64 -2.86 1.52", "S 1.65 2.80 1.50", "S -1.65 2.80 1.50", "S 3.31 -0.03 1.52", "S -3.31 -0.03 1.51"]}, {"charge": -1, "method": "HSE06", "net_spin_μB": 2, "structure": "One Au lies 0.35 Å outwards from a site of S, with 3 Mo at 2.74 Å.", "largest_moments_μB": ["Mo 0.66", "Mo 0.66", "Mo 0.66", "Au 0.16", "Mo -0.14", "Mo -0.14", "Mo -0.14"], "Bader_charges_e": ["Au -0.27"], "one_electron_levels_in_the_gap_eV": {"HSE06": ["0.48 (×2): up, filled, 66% on Mo, 23% on S, 11% on Au", "0.10: down, filled, 61% on Mo, 38% on S"], "r²SCAN+rVV10 with spin–orbit coupling": ["0.08: filled", "0.48: filled", "0.54: filled"]}, "charge_correction_eV": 0.65, "nearest_atoms": ["Au 0.00 0.00 1.85", "Mo 0.00 -1.99 -0.03", "Mo -1.73 1.00 -0.03", "Mo 1.73 1.00 -0.03", "S 0.00 0.00 -1.43", "S -1.65 2.85 1.50", "S 1.64 -2.85 1.51", "S 3.29 0.00 1.51", "S -3.30 0.00 1.50", "S 1.65 2.85 1.51", "S -1.65 -2.85 1.51"], "next_states_found": [{"higher_by_eV": {"HSE06": 0.17}, "net_spin_μB": 0, "structure": "One Au lies 0.35 Å outwards from a site of S, with 3 Mo at 2.72 (×2) and 2.79 Å. Its moments are opposed (a broken-symmetry state), so this isn't a true gap between multiplets."}]}], "run_times": ["r²SCAN+rVV10 single point in our DFT code (48 atoms): 20 s on 4 vCPUs (AMD EPYC).", "r²SCAN+rVV10 rough relaxations of the search, up to eight in turn, in our DFT code, 18 runs (48 atoms): 28 to 2,130 s each on 4 vCPUs (AMD EPYC 9755).", "relaxations with a learned potential, and not DFT (48 atoms): 7 s on one shared H100.", "r²SCAN+rVV10 single point in our DFT code, 5 runs (108 atoms): 23 to 170 s each on 16 vCPUs (AMD EPYC, AMD EPYC 9755).", "r²SCAN+rVV10 relaxation in our DFT code, 9 runs (108 atoms): 77 to 296 s each on 16 vCPUs (AMD EPYC 9755).", "HSE06 single point in our DFT code (108 atoms): 11 s on one H200.", "HSE06 relaxation in our DFT code, 5 runs (108 atoms): 16 to 28 s each on one H100.", "HSE06 search for a lower electronic state in our DFT code, 3 runs (108 atoms): 33 to 40 s each on one H100.", "r²SCAN+rVV10 search for a lower electronic state in our DFT code, 4 runs (108 atoms): 424 to 1,250 s each on 16 vCPUs (AMD EPYC 9755).", "screened hybrid single point in our DFT code (108 atoms): 22 s on one H200.", "screened hybrid single point with a search for a lower electronic state in our DFT code, 3 runs (108 atoms): 33 to 81 s each on one H100.", "rev-vdW-DF2 single point in our DFT code (108 atoms): 31 s on 16 vCPUs (AMD EPYC).", "rev-vdW-DF2 relaxation with a search for a lower electronic state in our DFT code, 3 runs (108 atoms): 89 to 272 s each on 16 vCPUs (AMD EPYC 9755).", "r²SCAN+rVV10 spin–orbit single point in our DFT code (108 atoms): 16 s on one H200.", "r²SCAN+rVV10 spin–orbit single point with a search for a lower electronic state in our DFT code, 3 runs (108 atoms): 19 to 39 s each on one H100."]}